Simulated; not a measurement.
{"material": "amorphous SiO₂/largely crystalline HfO₂ with an oxide layer of 75% Tl and 25% Ti", "family": "dipole layers between amorphous silica and largely crystalline hafnia", "design": {"dopant": "Tl", "codopant": "Ti", "share": 25}, "added_cations_1e14_per_cm2": {"Ti": 1.81, "Tl": 5.44}, "method": "Learned potentials made this structure. NEP89 quenched the two films, and PET-MAD relaxed them, and then, with every mass set to 25 u, melted the middle of the stack at 5000 K, held it at 3200 K for 4.5 ps, cooled it to 1400 K in 9 ps and then to 100 K, and relaxed it. r²SCAN at 500 eV (PAW, Γ point, dipole correction) then relaxed it for up to 12 steps, towards 0.12 eV/Å. Atoms tagged 0 stayed where the potentials put them, and those tagged 2 moved as one body. The undoped stacks' and crystalline oxides' values were calculated beforehand in the DFT code, with the same PAW files. A threshold shift is the vacuum step of a blank, which is the same stack with a layer of HfO₂, less this stack's.", "check_against_measurements": "This method missed its check: for six elements, differences between mean shifts were 0.32 V off, where 0.25 was allowed and predicting no change gives 0.44. That supports a large change's direction, and not its size. The other quantities are unchecked. Measured with Ti alone, in other stacks: about +0.25 V for 1 nm of its oxide (Maeng et al., Applied Physics Letters 96, 082905, 2010). No measured shift was compared for Tl.", "limits": "There is no silicon channel, gate metal or fixed charge, and the layer was put at the interface by hand. The potentials have no explicit long-range electrostatics. PET-MAD's energies favour large dipoles more than r²SCAN's do, so it probably exaggerates differences between layers. The slab's free faces can set its gap. The melt's height is fixed by an assumed volume for each oxide, which the added thickness mostly repeats.", "note": "This is one small glass. Its step scatters from glass to glass by 0.6 to 1.2 V, depending on the layer, so only the mean of many is a prediction. A state's shares are as the DFT code divides it among the atoms, and another division would give other shares.", "zero_of_the_shifts": "The blank only adds HfO₂ to HfO₂, which should shift nothing, yet its vacuum step lies 0.26 ± 0.05 V from that of the stack with no layer, for an unknown cause. So the zero of these shifts is unsure by about that much, and those from the blank were mostly more negative than the measured ones.", "threshold_shift_of_all_cells_V": {"mean": -0.962, "standard_error": 0.072, "cells": 125, "mean_from_the_stack_with_no_layer": -0.69}, "r2SCAN": {"vacuum_step_hafnia_less_silica_eV": 0.523, "slab_gap_eV": 2.992, "highest_filled_state_shares": {"O": 0.58, "Si": 0.03, "Hf": 0.02, "Ti": 0.01, "Tl": 0.37}, "lowest_empty_state_shares": {"O": 0.21, "Si": 0.0, "Hf": 0.05, "Ti": 0.71, "Tl": 0.02}, "threshold_shift_V": -1.941, "largest_force_left_eV_per_angstrom": 0.095, "dopants": {"Ti": {"effective_coordination_number": 5.09, "oxygen_bond_angstrom": 1.929, "share_of_its_oxygens_on_Si": 0.1, "share_of_its_oxygens_on_Hf": 1.0}, "Tl": {"effective_coordination_number": 3.43, "oxygen_bond_angstrom": 2.618, "share_of_its_oxygens_on_Si": 0.57, "share_of_its_oxygens_on_Hf": 0.48}}, "Si_O_Si_bridges": 44, "oxygens_on_one_Si": 8, "O_O_bonds": 0}, "structure_from_the_learned_potentials": {"cell_angstrom": [10.5, 10.5, 29.0], "elements": "O O O O O O Si O O O O O Si Si O O Si O O Si O O Si Si O O O Si O Si Si O O O O O Si O O O Si O O Si Si Si O Si Si Si Si Si O O Si Si O O O O O Si O O Si O O O O O O O Hf O Hf Hf O Hf Hf Hf O Hf O O O O O O O Hf Hf O Hf Hf O O O O Hf O O O Hf O O O O Hf O O O O O Hf O O O Hf Hf Hf O Hf O O O Hf Hf O O O O O O O O O O Hf Hf O O O Hf O Ti O Tl Ti Tl O Tl Tl Tl O O O O O Tl", "tags": "110111010000111101000011111101010110011010100010111110011111100110000001211121212222122121212111212211212112111221112111122221221122122221211122111111111111111", "positions_angstrom": [[6.918, 2.275, 11.606], [0.946, 0.085, 12.776], [5.738, 10.232, 6.284], [8.529, 6.436, 16.5], [2.979, 5.864, 13.06], [4.671, 1.048, 10.589], [6.43, 6.566, 7.512], [9.704, 6.289, 11.093], [1.25, 0.537, 7.397], [0.655, 1.933, 5.277], [3.642, 8.702, 6.722], [6.142, 5.999, 9.034], [5.962, 0.871, 11.689], [4.998, 6.663, 10.035], [10.088, 1.24, 9.036], [1.874, 8.057, 12.324], [0.728, 7.141, 7.913], [2.283, 1.82, 9.432], [9.621, 7.134, 5.367], [8.644, 1.46, 8.252], [10.139, 5.967, 7.671], [3.02, 0.403, 5.604], [3.042, 4.773, 11.812], [0.001, 5.05, 11.749], [6.827, 10.128, 11.041], [9.342, 1.318, 11.79], [8.302, 8.125, 10.105], [1.678, 6.818, 13.403], [0.461, 9.756, 5.172], [7.172, 8.557, 11.224], [0.999, 1.764, 8.434], [4.158, 5.496, 10.767], [2.16, 6.698, 7.261], [0.684, 7.446, 9.474], [3.682, 3.414, 12.261], [4.944, 6.432, 6.798], [1.363, 0.512, 5.781], [8.069, 2.457, 9.446], [8.84, 10.237, 13.815], [7.773, 0.113, 8.025], [3.376, 0.602, 9.696], [8.379, 9.39, 5.855], [1.562, 5.742, 16.702], [7.14, 9.61, 6.912], [4.124, 10.233, 6.662], [3.674, 7.267, 7.433], [5.499, 0.629, 13.164], [10.28, 2.947, 6.262], [9.865, 7.735, 10.419], [8.383, 8.689, 14.13], [9.978, 0.758, 13.2], [8.487, 2.495, 11.096], [9.675, 7.891, 14.576], [0.056, 8.493, 7.318], [9.87, 8.713, 5.865], [1.362, 9.452, 11.672], [10.26, 1.909, 14.284], [10.381, 9.096, 11.114], [1.498, 4.685, 11.149], [7.234, 8.4, 15.312], [9.365, 3.843, 11.523], [9.252, 5.818, 6.314], [8.962, 2.128, 6.8], [5.795, 7.677, 10.999], [7.032, 7.127, 16.354], [9.746, 4.379, 5.671], [3.961, 7.389, 9.028], [6.796, 8.162, 7.576], [7.65, 5.815, 6.72], [4.055, 0.388, 8.155], [0.745, 3.134, 7.577], [2.493, 10.001, 10.572], [5.211, 6.691, 22.298], [10.418, 1.104, 18.475], [3.485, 3.136, 19.701], [8.436, 0.524, 18.471], [5.21, 2.807, 23.772], [5.193, 0.448, 18.716], [3.461, 4.103, 23.402], [10.423, 1.948, 16.348], [1.711, 2.808, 23.774], [6.962, 9.354, 23.399], [10.461, 0.325, 22.013], [6.961, 2.854, 21.817], [8.978, 4.052, 19.472], [5.213, 8.06, 23.769], [5.211, 10.5, 23.824], [1.69, 7.427, 14.869], [3.459, 2.853, 21.817], [1.94, 0.474, 18.301], [3.461, 9.354, 23.399], [8.595, 6.995, 20.169], [6.959, 4.104, 23.402], [0.168, 2.872, 19.615], [6.595, 7.38, 17.928], [1.853, 1.676, 20.136], [3.461, 0.326, 22.01], [6.8, 9.84, 18.201], [8.709, 6.69, 22.3], [10.464, 8.104, 21.813], [5.163, 9.467, 20.096], [8.844, 9.388, 19.606], [10.461, 9.351, 23.4], [3.612, 1.756, 18.198], [3.462, 5.576, 22.012], [9.158, 3.699, 16.618], [5.233, 4.258, 19.909], [1.71, 6.69, 22.297], [3.537, 4.53, 18.112], [1.513, 0.74, 16.389], [10.372, 6.13, 18.351], [8.711, 8.059, 23.77], [8.71, 0.0, 23.828], [7.001, 8.346, 19.71], [0.166, 8.564, 17.55], [0.947, 3.187, 17.732], [10.462, 2.851, 21.82], [7.02, 3.216, 19.711], [10.378, 7.966, 19.536], [5.207, 5.757, 18.447], [3.622, 9.728, 18.072], [5.212, 1.44, 22.299], [3.462, 8.103, 21.815], [1.711, 5.249, 23.825], [5.21, 5.25, 23.826], [0.096, 7.146, 16.256], [1.711, 1.44, 22.301], [8.712, 2.809, 23.774], [6.788, 1.862, 18.246], [5.302, 6.916, 20.119], [8.707, 5.25, 23.828], [6.96, 5.576, 22.012], [1.709, 6.916, 20.077], [6.964, 8.104, 21.814], [1.71, 8.058, 23.768], [6.963, 0.328, 22.011], [1.712, 10.499, 23.827], [3.37, 8.378, 19.693], [10.46, 4.104, 23.403], [1.601, 9.406, 19.639], [5.196, 1.75, 20.246], [8.595, 1.707, 20.177], [8.713, 1.441, 22.302], [10.459, 5.576, 22.014], [1.918, 5.64, 18.495], [8.797, 0.812, 16.519], [5.352, 3.291, 9.302], [8.821, 4.94, 17.8], [3.268, 1.429, 13.771], [5.773, 6.165, 15.99], [2.778, 3.856, 15.894], [7.043, 1.881, 15.25], [3.849, 8.516, 15.704], [6.975, 4.7, 18.153], [1.726, 4.274, 19.898], [0.422, 5.722, 13.2], [7.686, 8.19, 12.719], [3.443, 6.974, 18.236], [5.762, 5.0, 13.791]]}, "structure_after_r2SCAN": {"cell_angstrom": [10.5, 10.5, 29.0], "elements": "O O O O O O Si O O O O O Si Si O O Si O O Si O O Si Si O O O Si O Si Si O O O O O Si O O O Si O O Si Si Si O Si Si Si Si Si O O Si Si O O O O O Si O O Si O O O O O O O Hf O Hf Hf O Hf Hf Hf O Hf O O O O O O O Hf Hf O Hf Hf O O O O Hf O O O Hf O O O O Hf O O O O O Hf O O O Hf Hf Hf O Hf O O O Hf Hf O O O O O O O O O O Hf Hf O O O Hf O Ti O Tl Ti Tl O Tl Tl Tl O O O O O Tl", "tags": "110111010000111101000011111101010110011010100010111110011111100110000001211121212222122121212111212211212112111221112111122221221122122221211122111111111111111", "positions_angstrom": [[6.896, 2.206, 11.569], [0.982, 0.023, 12.634], [5.738, 10.232, 6.284], [8.65, 6.445, 16.275], [2.946, 5.735, 12.979], [4.638, 0.928, 10.61], [6.43, 6.566, 7.512], [9.648, 6.233, 11.028], [1.25, 0.537, 7.397], [0.655, 1.933, 5.277], [3.642, 8.702, 6.722], [6.142, 5.999, 9.034], [5.968, 0.784, 11.676], [4.997, 6.665, 10.019], [10.089, 1.232, 9.014], [1.874, 7.942, 12.119], [0.728, 7.141, 7.913], [2.282, 1.799, 9.428], [9.621, 7.134, 5.367], [8.644, 1.46, 8.252], [10.139, 5.967, 7.671], [3.02, 0.403, 5.604], [2.996, 4.714, 11.684], [-0.047, 5.006, 11.701], [6.848, 10.098, 10.95], [9.368, 1.286, 11.641], [8.275, 8.067, 9.992], [1.693, 6.768, 13.265], [0.461, 9.756, 5.172], [7.184, 8.532, 11.139], [0.999, 1.764, 8.434], [4.099, 5.532, 10.708], [2.16, 6.698, 7.261], [0.681, 7.41, 9.471], [3.69, 3.325, 11.913], [4.944, 6.432, 6.798], [1.363, 0.512, 5.781], [8.064, 2.472, 9.41], [8.898, 10.252, 13.656], [7.773, 0.113, 8.025], [3.358, 0.555, 9.679], [8.379, 9.39, 5.855], [1.698, 5.732, 16.417], [7.14, 9.61, 6.912], [4.124, 10.233, 6.662], [3.674, 7.267, 7.433], [5.53, 0.509, 13.145], [10.28, 2.947, 6.262], [9.822, 7.681, 10.371], [8.47, 8.714, 13.976], [10.035, 0.747, 13.04], [8.454, 2.465, 11.054], [9.77, 7.904, 14.369], [0.056, 8.493, 7.318], [9.87, 8.713, 5.865], [1.339, 9.364, 11.549], [10.385, 1.942, 14.047], [10.323, 9.046, 11.06], [1.435, 4.642, 11.061], [7.333, 8.426, 15.152], [9.296, 3.821, 11.521], [9.252, 5.818, 6.314], [8.962, 2.128, 6.8], [5.788, 7.669, 10.988], [7.155, 7.11, 16.123], [9.746, 4.379, 5.671], [3.961, 7.389, 9.028], [6.796, 8.162, 7.576], [7.65, 5.815, 6.72], [4.055, 0.388, 8.155], [0.745, 3.134, 7.577], [2.441, 9.91, 10.428], [5.358, 6.68, 22.006], [10.573, 1.128, 18.187], [3.639, 3.107, 19.422], [8.59, 0.515, 18.194], [5.358, 2.796, 23.479], [5.335, 0.415, 18.428], [3.608, 4.092, 23.109], [10.568, 1.977, 16.099], [1.858, 2.796, 23.482], [7.109, 9.343, 23.107], [10.608, 0.313, 21.721], [7.108, 2.842, 21.525], [9.128, 4.031, 19.198], [5.36, 8.048, 23.477], [5.358, 10.488, 23.531], [1.781, 7.489, 14.671], [3.606, 2.841, 21.524], [2.085, 0.441, 18.023], [3.608, 9.342, 23.107], [8.731, 6.979, 19.864], [7.106, 4.092, 23.109], [0.332, 2.873, 19.346], [6.682, 7.369, 17.67], [2.006, 1.66, 19.836], [3.608, 0.314, 21.717], [6.959, 9.83, 17.936], [8.856, 6.678, 22.007], [10.612, 8.092, 21.521], [5.302, 9.462, 19.81], [9.006, 9.381, 19.322], [10.608, 9.34, 23.108], [3.751, 1.73, 17.912], [3.609, 5.565, 21.72], [9.256, 3.718, 16.308], [5.378, 4.246, 19.64], [1.858, 6.678, 22.005], [3.691, 4.495, 17.83], [1.655, 0.766, 16.111], [10.505, 6.13, 18.068], [8.858, 8.047, 23.478], [8.858, -0.011, 23.536], [7.153, 8.34, 19.438], [0.312, 8.585, 17.3], [1.072, 3.252, 17.443], [10.609, 2.84, 21.527], [7.156, 3.195, 19.433], [10.526, 7.958, 19.278], [5.346, 5.728, 18.196], [3.766, 9.692, 17.776], [5.359, 1.429, 22.006], [3.609, 8.091, 21.522], [1.858, 5.238, 23.532], [5.358, 5.238, 23.534], [0.212, 7.155, 16.033], [1.858, 1.428, 22.009], [8.859, 2.797, 23.482], [6.919, 1.867, 17.932], [5.43, 6.912, 19.841], [8.854, 5.238, 23.535], [7.107, 5.564, 21.719], [1.86, 6.894, 19.779], [7.112, 8.093, 21.522], [1.858, 8.046, 23.476], [7.11, 0.316, 21.719], [1.859, 10.487, 23.534], [3.526, 8.346, 19.405], [10.607, 4.092, 23.111], [1.76, 9.388, 19.368], [5.357, 1.74, 19.943], [8.716, 1.692, 19.879], [8.86, 1.429, 22.01], [10.606, 5.564, 21.721], [2.071, 5.614, 18.206], [8.911, 0.884, 16.248], [5.123, 3.284, 9.542], [8.976, 4.932, 17.554], [3.27, 1.331, 13.624], [5.935, 6.121, 15.705], [2.95, 3.836, 15.642], [7.177, 2.279, 15.315], [4.032, 8.439, 15.465], [7.129, 4.695, 17.895], [1.877, 4.258, 19.618], [0.407, 5.693, 13.131], [7.757, 8.16, 12.597], [3.598, 6.943, 17.938], [5.935, 5.116, 13.5]]}, "run_times": ["melt and quench of 2 cells with the learned potential PET-MAD, 64 runs (159 atoms): 1,997 to 5,311 s each on 4 vCPUs (AMD EPYC, Intel Xeon).", "r²SCAN relaxation, 125 runs (159 atoms): 112 to 1,273 s each on 16 vCPUs (AMD EPYC, Intel Xeon).", "HSE06 single point, 4 runs (159 atoms): 459 to 720 s each on 16 vCPUs (AMD EPYC)."]}